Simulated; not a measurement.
{"formula": "As2TeSe2", "space_group": "R3m", "property": "refractive index and optical absorption", "method": {"name": "r²SCAN+rVV10 by independent particles, moved to HSE06's gap, without excitons, local fields, phonons or spin–orbit coupling", "program": "dft", "known_error": "In our tests on 54 crystals with direct gaps over 1.2 eV, it missed the refractive index measured below the gap by 3% on average, while Abbe numbers were about a quarter too high, and absorption near the edge was often only half the measured."}, "notes": ["Local fields would lower the index and the absorption most for light polarised perpendicular to its layers. In our tests on four layered semiconductors, that index less the one within the layers was 0.2 to 0.6 too high, so a large birefringence may be half the real one, and a small one many times too small or of the wrong sign. If p, d or f levels of Te form a band edge, spin–orbit coupling mixes them, which can brighten a weak or forbidden transition, though not one that parity forbids.", "The remaining notes are on the crystal's structure and ground state.", "Without spin–orbit coupling, a narrow gap in r²SCAN+rVV10 of a compound of Sb, Te, Hg or Tl can be too wide as well as too narrow.", "With spin–orbit coupling a gap in r²SCAN+rVV10 is usually too narrow, so it needn't be nearer the real one than the gap without."], "caution": "Some of these results are doubtful; see the notes after them.", "structure": {"cell": {"a": 3.866, "c": 28.67}, "sites": [["As", "3a", 0, 0, 0], ["As", "3a", 0, 0, 0.214], ["Te", "3a", 0, 0, 0.3909], ["Se", "3a", 0, 0, 0.6059], ["Se", "3a", 0, 0, 0.8313]], "relaxed_in": "r²SCAN+rVV10", "starting_structure": "a calculated one from the Alexandria database"}, "values": {"refractive_index_at_long_wavelengths": 5.68, "electronic_permittivity": 32.2, "refractive_index_at_589_nm": 6.17, "refractive_index_at_589_nm_by_polarisation": {"across c": 5.84, "along c": 7.25}, "birefringence_at_long_wavelengths": 0.746, "birefringence_at_589_nm": 1.41, "abbe_number": null, "onset_of_direct_absorption_at_1_per_μm_eV": 0.96, "onset_above_band_gap_eV": 0.09, "onset_of_direct_absorption_at_10_per_μm_eV": 1.22, "direct_absorption_at_589_nm_per_μm": 76, "efficiency_of_an_ideal_solar_cell_0.5_μm_thick_by_direct_absorption_percent": 26.8}, "ground_state": {"method": "r²SCAN+rVV10", "program": "dft", "energy_above_hull_meV_per_atom": 21, "magnetic_order": "none"}, "notes_on_the_results": {"notes": ["Every transition is moved up by 0.21 eV, which makes the least direct gap 0.93 eV, as in HSE06. The band gap in HSE06 is 0.86 eV, and without phonons nothing is absorbed between the two.", "The transition across r²SCAN+rVV10's least direct gap, at Γ, is weak: its Kane energy 2|p|²/m is 0.79 eV, as a mean over polarisations (0.00 across c and 2.4 along c). The first transition at that point whose mean Kane energy is 1 eV or more lies 0.33 eV higher.", "The polarisations' onsets lie close together: their spread, from where one reaches 1 per μm to where all do, is 0.01 eV.", "Up to 8 eV, the mean ε₂, smoothed, has a peak of 61 at 2.4 eV.", "Light of 589 nm lies above the direct gap, so the index there is the real part of a complex one, which we haven't tested and which can change fast with the wavelength. The mean index doesn't rise from 656 nm to 486, where it is 6.47 and 5.29, so it has no Abbe number.", "Sunlight (AM1.5G) offers 52.1 mA/cm² above the band gap of 0.86 eV, of which a film 500 nm thick on a mirror, with no reflection at its front, absorbs 50.6 by direct transitions. With only the radiative loss of a perfect absorber with that gap, a film's efficiency would be 26.8%.", "Spin–orbit coupling, which is left out, narrows the least direct gap by 0.17 eV, and may move the onsets by as much.", "The onsets share the error of HSE06's gap. In our tests on 27 semiconductors to which it gave under 1 eV, HSE06 missed the measured gap by 0.2 eV on average."]}, "run_times": {"this_property": ["HSE06 single point with band energies (5 atoms, 121 k-points, bands at 7 k-points): 15 s on 16 vCPUs (AMD EPYC).", "r²SCAN+rVV10 single point with independent-particle optics, 2 runs (5 atoms, 338 k-points): 19 s (1 k-point for the optics, 9 empty bands) and 13 min (24 empty bands) on 4 vCPUs (AMD EPYC).", "Together these used 57 vCPU-minutes."]}}